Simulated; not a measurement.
{"formula": "Ta3Co8Al", "space_group": "P3m1", "property": "plasma frequency and Fermi velocity", "method": {"name": "r²SCAN", "program": "The DFT code and BoltzTraP2 26.3.1", "known_error": "In our tests on 28 metals, its plasma frequencies missed the measured ones by 13% in the median and were mostly too high, most of all in the magnets Fe and FeSn, at 1.7 and 2.6 times the measured."}, "notes": ["BoltzTraP2 interpolated the bands from 173 irreducible k-points. The sums over the Fermi surface are at 300 K, without spin–orbit coupling. The plasma frequency is Drude's, unscreened. All electrons are taken to have one mean free path λ, which isn't calculated. Correlations that make electrons heavier are left out.", "These are the figures of the magnetic order that is given, and can change much with that order.", "The remaining notes are on the crystal's structure and ground state.", "r²SCAN puts the magnetic metals Cr, Fe and Co too low in energy beside many of their compounds, so one that has been made can seem unstable, most of all where that element is among its competing phases.", "r²SCAN can give a metal moments that are too large, or that the real one lacks, and can choose the wrong order."], "caution": "The crystal's structure or ground state is in some doubt; see the notes after the results.", "values": {"plasma_frequency_eV": 2.2, "rms_fermi_velocity_1e5_m_per_s": 1.47, "resistivity_times_mean_free_path_1e-16_ohm_m2": 16.0, "lowest_plasma_frequency_eV": 2.15, "highest_plasma_frequency_eV": 2.22, "resistivity_times_mean_free_path_along_best_axis_1e-16_ohm_m2": 15.8, "resistivity_times_mean_free_path_along_worst_axis_1e-16_ohm_m2": 16.6, "spin_polarisation_of_current_percent": -11}, "structure": {"cell": {"a": 4.74, "c": 7.787}, "sites": [["Ta", "1a", 0, 0, 0], ["Ta", "1a", 0, 0, 0.3753], ["Ta", "1b", "1/3", "2/3", 0.5039], ["Co", "1c", "2/3", "1/3", 0.4339], ["Co", "1c", "2/3", "1/3", 0.9341], ["Co", "3d", 0.496, 0.504, 0.1842], ["Co", "3d", 0.8368, 0.1632, 0.6888], ["Al", "1b", "1/3", "2/3", 0.8794]], "relaxed_in": "r²SCAN", "starting_structure": "a guess, made by putting other elements into another crystal's structure, and relaxing or resizing it with learned potentials"}, "ground_state": {"method": "r²SCAN", "program": "dft", "energy_above_hull_meV_per_atom": 100, "magnetic_order": "ferromagnetic", "kind_of_order_is_decided_in_this_method": false}, "notes_on_the_results": {"notes": ["The plasma frequency is 2.22 eV in the ab plane and 2.15 along c, with a root mean square of 2.20.", "The resistivity times λ is 15.8 × 10⁻¹⁶ Ω m² in the ab plane and 16.6 along c, with a harmonic mean of 16.0.", "The mean plasma frequency is 1.47 eV for the majority spin and 1.64 eV for the minority spin, which add in squares. In these sums the two spins have 0.33 and 0.75 states per eV and atom, with root-mean-square velocities of 1.78 and 1.31 × 10⁵ m/s. With one relaxation time, the current's spin polarisation is 11%, in favour of the minority spin.", "The remaining notes are on the crystal's structure and ground state.", "The magnetic order is undecided, since the lowest states are too close to rank with confidence."]}, "run_times": {"this_property": ["r²SCAN single point with band energies, 3 runs (12 atoms, 864 k-points, spin-polarised): from 32 s (bands at 69 k-points) to 1.9 min (bands at 320 k-points) on 16 vCPUs, summing to 3.6 min.", "BoltzTraP2, band interpolation and Boltzmann transport, 2 runs (12 atoms, 22 bands): 7 s (69 irreducible k-points) and 8 s (173 irreducible k-points) on 4 vCPUs (AMD EPYC).", "Together these used 59 vCPU-minutes."]}}